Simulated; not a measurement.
{"formula": "Co6RhPt", "space_group": "P4/mmm", "property": "magnetocrystalline anisotropy and orbital moments", "method": {"name": "r²SCAN with spin–orbit coupling, in the projected form, by second variation, summed by tetrahedra, without the spins' canting", "program": "dft", "known_error": "On 20 ferromagnetic metals in our tests, given their measured structures and orders, it had the measured easy direction for 16 and the anisotropy constant within a factor of two for 10, but another order can reverse its sign. r²SCAN has no unique form for spins that can tilt. On 60 random magnets with small cells, in the DFT code but with smearing, older PAW data and coarser k-meshes, the spin–orbit part in its multicollinear form, which we trust less, differed from the projected form's by a median of 21%, and had the other sign for 6."}, "notes": ["With so heavy an element, second variation can be a third off a self-consistent result.", "The anisotropy is for 0 K, and includes the dipolar energy. We haven't tested the orbital moments against measurements.", "An element's sites are numbered as they come in the structure.", "The remaining notes are on the crystal's structure and ground state.", "r²SCAN puts the magnetic metals Cr, Fe and Co too low in energy beside many of their compounds, so one that has been made can seem unstable, most of all where that element is among its competing phases.", "The magnetic orders were compared without spin–orbit coupling, which is strong on Rh, and can change which is lowest.", "r²SCAN can give a metal moments that are too large, or that the real one lacks, and can choose the wrong order."], "structure": {"cell": {"a": 3.638, "c": 7.292}, "sites": [["Co", "1a", 0, 0, 0], ["Co", "1b", 0, 0, 0.5], ["Co", "4i", 0, 0.5, 0.2464], ["Rh", "1c", 0.5, 0.5, 0], ["Pt", "1d", 0.5, 0.5, 0.5]], "relaxed_in": "r²SCAN", "starting_structure": "a guess, made by putting other elements into another crystal's structure, and relaxing or resizing it with learned potentials"}, "values": {"anisotropy_constant_MJ_per_m3": -0.96, "anisotropy_energy_meV_per_magnetic_atom": -0.096, "easy_plane_at_right_angles_to": "c", "direction_is_clear_of_the_k_point_error": true, "field_that_turns_it_out_of_the_plane_T": 1.5, "spin_magnetisation_T": 1.6, "orbital_moments_μB": {"spins along c": {"Co1": 0.089, "Co2": 0.085, "Co3": 0.079, "Rh": 0.056, "Pt": 0.099}, "spins along a": {"Co1": 0.08, "Co2": 0.077, "Co3": 0.08, "Rh": 0.053, "Pt": 0.101}}}, "ground_state": {"method": "r²SCAN", "program": "dft", "energy_above_hull_meV_per_atom": 25, "magnetic_order": "ferromagnetic"}, "notes_on_the_results": {"notes": ["Spin–orbit coupling is added to the collinear state by second variation. In r²SCAN the spin moments within atomic spheres are Co1 2.13, Co2 2.10, Co3 2.12, Rh 0.83, Pt 0.38 μB. The magnetic atoms are taken to be those of Co1, Co2 and Co3.", "The spins lie in the plane at right angles to c. Along c they cost 0.096 meV per magnetic atom more, so K = −0.96 MJ/m³, to within about 0.10 from the k-points and how they are summed.", "In meV per magnetic atom, the energy along a less that along c is made of −0.108 from spin–orbit coupling in second variation with smearing, +0.013 from removing the smearing and +0.000 from the dipolar fields between the atoms (without a sample's shape). Half the change in each element's spin–orbit energy is Co +0.051, Rh +0.015, Pt −0.145. That splits what two elements cause together equally between them, and would add up to the first part if second order were exact.", "Orbital moments are means over a site's atoms, projected on orthogonalised (Löwdin) atomic orbitals, in second variation, and positive where parallel to the atom's spin.", "As a magnet it has no easy axis, and so no magnetic hardness.", "The dipolar part is summed over the spin density of the run without spin–orbit coupling. It leaves out each atom's field on itself, taking an atom to be all the points that lie nearest to it.", "In its projected form, r²SCAN sees the spin density only along the direction that is being tested, so a tilt of the spins away from that direction has no exchange field. Symmetry lets the spins cant when they lie along some of these directions. The projected form leaves out the energy of that canting, which can exceed the whole anisotropy, and reverse its sign.", "The finest k-mesh has 11,664 points. The directions' energies are summed on it by tetrahedra, which have no smearing but converge more slowly with the k-mesh. The density, the spin and orbital moments and the elements' shares have a Gaussian smearing of 0.1 eV. The PAW data and the cutoff, of 627 eV, are the defaults of the DFT code."]}, "run_times": {"this_property": ["r²SCAN single point (8 atoms, 432 k-points, spin-polarised): 91 s on 4 vCPUs (Intel Xeon).", "NumPy and SciPy, dipolar sum over the spin density: 8 s on 4 vCPUs (Intel Xeon).", "r²SCAN single point with force-theorem magnetic anisotropy, continued from the converged state, 2 runs (8 atoms, 432 k-points, spin-polarised): 10 min (3,456-point k-mesh for the non-self-consistent bands) and 16 min (11,664-point k-mesh for the non-self-consistent bands) on 4 vCPUs (Intel Xeon).", "Together these used 1.9 vCPU-hours."]}}